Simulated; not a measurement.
{"material": "amorphous Hf₀.₉Ti₀.₁O₂ on monolayer MoS₂", "family": "amorphous insulators on monolayer channels", "design": {"channel": "MoS2", "host": "Hf", "guest": "Ti", "share": 0.1, "nitrogen": 0}, "what": "one periodic stack of amorphous Hf₀.₉Ti₀.₁O₂ and monolayer MoS₂, with two interfaces", "formula": "Hf33Mo12Ti4H8O78S24", "method": "A stack is periodic, with one perfect trigonal prismatic sheet of 12 formula units between the two faces of a film of the insulator. The film was melted and quenched alone by the learned potential PET-MAD, with every mass set to 25 u, and four hydrogens on each face, which extra anions balance (two H₂O in an oxide). Restraints kept it within 21 Å, the anions apart, and each hydrogen on an anion near its face. That potential, with D3's dispersion, laid the sheet on the film and set the stack's height. Then r²SCAN+rVV10 relaxed its atoms for up to about eight steps at Γ, and r²SCAN at one other k-point lined up the sheet and the film's middle by the potentials at their atoms. The insulator's edges are medians over 6 cells of the glass alone, which PET-MAD quenched and r²SCAN relaxed. They are from PBE0 with 1/ε∞ of exact exchange, in one snapshot of PET-MAD's zero-point and 300 K vibrations. The sheet is cut from the 2H crystal, as r²SCAN+rVV10 relaxes that. Its edges are the free sheet's in HSE06, each moved as spin–orbit coupling moves r²SCAN's. The code is our DFT code, but for the crystal, the spin–orbit shifts and the glass's ε∞, which are VASP's.", "check_against_measurements": {"summary": "This method failed its check, against 20 barriers for holes by photoemission on MoS₂ and WS₂ of one or more layers. A change of insulator was 1.31 eV off (root mean square), where 0.5 was allowed and predicting no change gives 1.28. The values were 1.0 eV off, and the worst, one each of TiO₂ and ZnO, 2.5 eV. Three changes of channel on silica were 0.95 eV off, against 0.57. Six conduction edges by internal photoemission were from 0.4 eV too low to 1.4 eV too high. These figures are from before hydrogen was tethered to the anions in the melt. The channel's gap, which the barrier for electrons subtracts, is unchecked, as are the density, the permittivity and the bonds.", "properties": {}}, "caveats": ["The barriers rest on the dipoles of the film's faces, which the potential and the assumed amount of hydrogen set, and the standard errors leave that out. The potential feels no long-range field, and nothing keeps a film unpolarised. So a stack's barriers are for the film's middle, between faces whose own can differ by 2 eV. An insulator that is grown on a sheet may meet it quite differently, and its screening of the sheet's gap isn't included.", "A stack has a gap if r²SCAN gives it over 0.3 eV at its one k-point. The others are averaged in, and the mean is unsound if they are the majority.", "By our own rule, a cell is partly crystallised if its cations' strongest Bragg peak is over half a perfect crystal's. Glassy ones have 0.15 to 0.4 of it, and some lie between.", "The hybrid's gaps of these glasses can miss those of real films by about 2 eV either way. Silica's is 9.9 eV against a measured 8.9 (Afanas'ev and Stesmans, 2000).", "The quick quench leaves defects in some films, such as molecules of water, or silicon with under four anions."], "against_photoemission": "This very pair wasn't compared. In the check's HfO₂ on multilayer MoS₂, the barrier for holes is 0.19 eV above the median of 2 series of measurements (whose values span 0.2 eV). This design may miss by another amount.", "this_stack": {"electron_barrier_ev": 1.879, "hole_barrier_ev": 1.859, "r2scan_gap_at_one_k_point_ev": 2.098}, "mean_of_all_stacks": {"electron_barrier_ev": 1.972, "hole_barrier_ev": 1.765, "percent_with_a_gap": 100.0}, "partly_crystallised": false, "strongest_bragg_peak_of_the_cations": 0.265, "closest_pair_across_without_hydrogen": {"atoms": "S–O", "angstrom": 2.78}, "hydrogens_on_no_anion": 0, "oxygens_with_two_or_more_hydrogens": 0, "quench_ps": 13.8, "structure_from_learned_potential": {"lattice_angstrom": [[11.0, 0.0, 0.0], [-5.5, 9.526, 0.0], [0.0, 0.0, 23.922]], "sites_fractional": [["Mo", 0.1444, 0.662, 0.0665], ["S", 0.8128, 0.3306, 0.0006], ["S", 0.8108, 0.3281, 0.1301], ["Mo", 0.3119, 0.9955, 0.0671], ["S", 0.9787, 0.6625, 0.0016], ["S", 0.9783, 0.6619, 0.1318], ["Mo", 0.1463, 0.1615, 0.0674], ["S", 0.8109, 0.8253, 0.0012], ["S", 0.8115, 0.8294, 0.1312], ["Mo", 0.3117, 0.4955, 0.0669], ["S", 0.9803, 0.1616, 0.0014], ["S", 0.9738, 0.1584, 0.1296], ["Mo", 0.4767, 0.8291, 0.0647], ["S", 0.146, 0.4961, 0.0014], ["S", 0.1434, 0.4948, 0.1312], ["Mo", 0.4801, 0.3301, 0.0671], ["S", 0.1475, 0.9962, 0.0028], ["S", 0.1453, 0.9952, 0.1325], ["Mo", 0.6464, 0.6616, 0.0665], ["S", 0.3126, 0.3287, 0.0025], ["S", 0.3137, 0.3305, 0.1326], ["Mo", 0.8092, 0.9924, 0.0648], ["S", 0.4783, 0.6606, 0.0012], ["S", 0.4807, 0.6659, 0.1302], ["Mo", 0.6439, 0.1623, 0.0647], ["S", 0.309, 0.829, 0.0011], ["S", 0.3117, 0.8283, 0.1313], ["Mo", 0.812, 0.4964, 0.0664], ["S", 0.4761, 0.1628, 0.0012], ["S", 0.48, 0.1629, 0.1314], ["Mo", 0.9787, 0.8285, 0.0667], ["S", 0.6455, 0.4954, 0.0016], ["S", 0.6468, 0.4966, 0.1319], ["Mo", 0.9782, 0.3287, 0.0657], ["S", 0.6438, 0.9951, 0.9994], ["S", 0.6423, 0.9958, 0.1284], ["O", 0.8539, 0.403, 0.6976], ["Ti", 0.0512, 0.8961, 0.8419], ["O", 0.7718, 0.9723, 0.3326], ["Ti", 0.4678, 0.2791, 0.3288], ["O", 0.6525, 0.0219, 0.4598], ["Hf", 0.3306, 0.2527, 0.5777], ["Hf", 0.6729, 0.2617, 0.7448], ["O", 0.1077, 0.2728, 0.2358], ["O", 0.713, 0.1674, 0.3724], ["O", 0.244, 0.4717, 0.3387], ["Hf", 0.9284, 0.123, 0.2694], ["O", 0.6951, 0.7211, 0.2676], ["O", 0.7421, 0.8563, 0.4535], ["O", 0.6496, 0.8864, 0.656], ["O", 0.4761, 0.8652, 0.2688], ["O", 0.2148, 0.9725, 0.7249], ["O", 0.9988, 0.9681, 0.784], ["Hf", 0.105, 0.7899, 0.6814], ["Hf", 0.9286, 0.6059, 0.5276], ["O", 0.975, 0.7056, 0.8414], ["Ti", 0.6541, 0.857, 0.2779], ["O", 0.2404, 0.9658, 0.8422], ["O", 0.8246, 0.1939, 0.7453], ["Hf", 0.1154, 0.0847, 0.7201], ["O", 0.1319, 0.6058, 0.6755], ["O", 0.7726, 0.405, 0.8038], ["Hf", 0.3946, 0.3721, 0.7066], ["Hf", 0.0183, 0.3589, 0.699], ["Hf", 0.885, 0.7942, 0.4434], ["Ti", 0.3397, 0.9641, 0.5572], ["Hf", 0.2556, 0.7785, 0.4506], ["O", 0.8374, 0.7024, 0.3687], ["O", 0.6452, 0.4215, 0.3652], ["Hf", 0.3505, 0.9587, 0.7774], ["O", 0.5255, 0.7147, 0.3414], ["Hf", 0.186, 0.6014, 0.5943], ["O", 0.4883, 0.601, 0.7241], ["O", 0.8647, 0.5387, 0.2915], ["O", 0.3787, 0.6977, 0.6431], ["O", 0.6003, 0.3877, 0.705], ["O", 0.6742, 0.1423, 0.6439], ["O", 0.5458, 0.1242, 0.8135], ["O", 0.5559, 0.6768, 0.5463], ["O", 0.214, 0.0292, 0.5548], ["Hf", 0.6185, 0.8724, 0.5153], ["Hf", 0.2845, 0.6333, 0.7291], ["Hf", 0.0116, 0.97, 0.575], ["Hf", 0.8244, 0.0628, 0.409], ["O", 0.9878, 0.9496, 0.9024], ["O", 0.9482, 0.2396, 0.4541], ["O", 0.0046, 0.9939, 0.2797], ["O", 0.3995, 0.8832, 0.382], ["Hf", 0.1099, 0.0293, 0.346], ["O", 0.0273, 0.923, 0.6526], ["O", 0.8147, 0.9525, 0.5663], ["O", 0.5577, 0.2134, 0.2912], ["Hf", 0.6678, 0.2255, 0.5618], ["O", 0.2691, 0.2036, 0.6571], ["O", 0.4395, 0.8397, 0.7415], ["Hf", 0.3988, 0.5416, 0.4859], ["Hf", 0.2821, 0.3906, 0.2738], ["Hf", 0.5486, 0.6578, 0.6299], ["O", 0.4892, 0.4424, 0.2902], ["O", 0.983, 0.1515, 0.6785], ["O", 0.1839, 0.6304, 0.3889], ["O", 0.2203, 0.7635, 0.5371], ["O", 0.2349, 0.4318, 0.704], ["Hf", 0.0493, 0.3242, 0.5298], ["Hf", 0.7847, 0.5272, 0.6571], ["Hf", 0.0761, 0.3928, 0.3937], ["O", 0.2036, 0.4166, 0.4575], ["O", 0.4881, 0.0844, 0.7153], ["O", 0.7623, 0.568, 0.4767], ["O", 0.0327, 0.5028, 0.5205], ["Hf", 0.4941, 0.94, 0.663], ["O", 0.1559, 0.682, 0.2879], ["O", 0.76, 0.4323, 0.578], ["O", 0.9435, 0.8061, 0.526], ["O", 0.4398, 0.2026, 0.4014], ["O", 0.8544, 0.2747, 0.2614], ["O", 0.2726, 0.2382, 0.7631], ["O", 0.0862, 0.483, 0.7721], ["O", 0.9901, 0.9979, 0.4152], ["Hf", 0.529, 0.0775, 0.4164], ["O", 0.9973, 0.2091, 0.35], ["O", 0.2734, 0.2118, 0.3162], ["O", 0.1335, 0.8695, 0.3558], ["O", 0.6288, 0.2499, 0.4808], ["O", 0.3707, 0.9811, 0.4782], ["O", 0.5188, 0.5349, 0.4194], ["Hf", 0.6331, 0.6084, 0.3378], ["O", 0.4172, 0.7357, 0.4748], ["O", 0.7591, 0.9875, 0.2265], ["O", 0.5276, 0.9643, 0.5665], ["O", 0.0422, 0.3897, 0.6149], ["O", 0.7259, 0.6656, 0.6443], ["Hf", 0.5836, 0.3986, 0.4507], ["O", 0.3405, 0.5924, 0.248], ["O", 0.2948, 0.884, 0.6325], ["Hf", 0.8094, 0.0733, 0.6298], ["O", 0.9265, 0.4443, 0.3787], ["O", 0.8366, 0.1965, 0.5583], ["O", 0.0343, 0.7132, 0.4477], ["O", 0.9873, 0.6585, 0.6098], ["O", 0.1127, 0.1868, 0.5575], ["O", 0.4339, 0.3735, 0.5083], ["O", 0.9181, 0.661, 0.7199], ["O", 0.4631, 0.169, 0.5801], ["O", 0.1854, 0.7481, 0.7605], ["Hf", 0.0038, 0.654, 0.35], ["Hf", 0.7673, 0.3434, 0.3202], ["O", 0.4466, 0.4452, 0.6231], ["Hf", 0.3412, 0.7045, 0.3264], ["O", 0.2638, 0.4926, 0.5555], ["Hf", 0.9563, 0.5669, 0.7854], ["H", 0.8723, 0.3192, 0.225], ["H", 0.4874, 0.9578, 0.2657], ["H", 0.3793, 0.6394, 0.2129], ["H", 0.1307, 0.6673, 0.249], ["H", 0.9712, 0.0273, 0.9013], ["H", 0.8248, 0.1235, 0.769], ["H", 0.5618, 0.1587, 0.8512], ["H", 0.5752, 0.6566, 0.7441]]}, "structure_after_r2scan": {"lattice_angstrom": [[11.0, 0.0, 0.0], [-5.5, 9.526, 0.0], [0.0, 0.0, 23.922]], "sites_fractional": [["Mo", 0.1406, 0.7144, 0.0677], ["S", 0.8078, 0.3817, 0.0018], ["S", 0.807, 0.3814, 0.1326], ["Mo", 0.3078, 0.0485, 0.0684], ["S", 0.975, 0.7149, 0.002], ["S", 0.9741, 0.715, 0.1329], ["Mo", 0.1407, 0.2144, 0.069], ["S", 0.8072, 0.8795, 0.0017], ["S", 0.8085, 0.8799, 0.1314], ["Mo", 0.3072, 0.5477, 0.0685], ["S", 0.9749, 0.2138, 0.0022], ["S", 0.9687, 0.211, 0.1316], ["Mo", 0.4736, 0.8821, 0.0672], ["S", 0.1414, 0.5477, 0.0026], ["S", 0.1388, 0.5469, 0.1333], ["Mo", 0.4751, 0.3816, 0.0682], ["S", 0.1435, 0.0507, 0.0035], ["S", 0.1403, 0.0471, 0.1338], ["Mo", 0.6416, 0.7136, 0.0671], ["S", 0.3071, 0.3811, 0.0036], ["S", 0.3092, 0.3815, 0.1343], ["Mo", 0.8053, 0.0456, 0.0665], ["S", 0.473, 0.7136, 0.0025], ["S", 0.4769, 0.7172, 0.132], ["Mo", 0.6407, 0.2148, 0.067], ["S", 0.3064, 0.8819, 0.0024], ["S", 0.3075, 0.8809, 0.1333], ["Mo", 0.808, 0.5484, 0.0674], ["S", 0.4732, 0.2147, 0.0025], ["S", 0.4756, 0.215, 0.1334], ["Mo", 0.9753, 0.8816, 0.067], ["S", 0.6406, 0.5467, 0.002], ["S", 0.6423, 0.5486, 0.1331], ["Mo", 0.9733, 0.3806, 0.0673], ["S", 0.6393, 0.0476, 0.0013], ["S", 0.6403, 0.0486, 0.1319], ["O", 0.8582, 0.3878, 0.6967], ["Ti", 0.0527, 0.8732, 0.8402], ["O", 0.7698, 0.9568, 0.3339], ["Ti", 0.4671, 0.2646, 0.3282], ["O", 0.6512, 0.0062, 0.4594], ["Hf", 0.3316, 0.2369, 0.5769], ["Hf", 0.6727, 0.2402, 0.7411], ["O", 0.1074, 0.2536, 0.2369], ["O", 0.7144, 0.1545, 0.372], ["O", 0.2401, 0.4544, 0.3372], ["Hf", 0.9265, 0.1102, 0.2713], ["O", 0.6935, 0.7105, 0.2675], ["O", 0.7431, 0.842, 0.4541], ["O", 0.6505, 0.8694, 0.6545], ["O", 0.4713, 0.8504, 0.2691], ["O", 0.2144, 0.9529, 0.7246], ["O", 0.0004, 0.9498, 0.7838], ["Hf", 0.1056, 0.771, 0.6808], ["Hf", 0.93, 0.5906, 0.5271], ["O", 0.9765, 0.6833, 0.8391], ["Ti", 0.651, 0.8455, 0.2786], ["O", 0.2422, 0.9461, 0.8416], ["O", 0.8263, 0.1739, 0.7424], ["Hf", 0.1165, 0.0652, 0.7195], ["O", 0.1332, 0.5866, 0.6751], ["O", 0.7704, 0.3825, 0.801], ["Hf", 0.3942, 0.3533, 0.7054], ["Hf", 0.0217, 0.3423, 0.6977], ["Hf", 0.8868, 0.7814, 0.4441], ["Ti", 0.3399, 0.9492, 0.5567], ["Hf", 0.2571, 0.7644, 0.4503], ["O", 0.8354, 0.6877, 0.3698], ["O", 0.6452, 0.4075, 0.3648], ["Hf", 0.3516, 0.9402, 0.7765], ["O", 0.524, 0.7006, 0.3416], ["Hf", 0.1872, 0.5872, 0.5937], ["O", 0.4915, 0.5837, 0.7231], ["O", 0.8638, 0.5268, 0.2921], ["O", 0.3804, 0.6811, 0.6427], ["O", 0.6027, 0.3696, 0.7023], ["O", 0.6749, 0.1276, 0.6446], ["O", 0.5503, 0.104, 0.8107], ["O", 0.5565, 0.6619, 0.546], ["O", 0.2145, 0.0131, 0.5539], ["Hf", 0.6185, 0.857, 0.515], ["Hf", 0.2873, 0.6161, 0.7284], ["Hf", 0.0127, 0.9557, 0.5751], ["Hf", 0.8251, 0.0484, 0.4101], ["O", 0.9883, 0.9202, 0.9026], ["O", 0.9466, 0.2265, 0.4542], ["O", 0.0012, 0.9798, 0.2821], ["O", 0.3988, 0.8691, 0.3815], ["Hf", 0.1112, 0.0201, 0.3471], ["O", 0.0294, 0.9046, 0.6515], ["O", 0.8166, 0.9381, 0.566], ["O", 0.5588, 0.199, 0.2912], ["Hf", 0.6685, 0.2092, 0.5607], ["O", 0.2702, 0.1854, 0.6562], ["O", 0.4426, 0.8232, 0.7404], ["Hf", 0.3995, 0.5264, 0.4857], ["Hf", 0.2837, 0.3783, 0.272], ["Hf", 0.5514, 0.6417, 0.6294], ["O", 0.4899, 0.4297, 0.2901], ["O", 0.9867, 0.1339, 0.6764], ["O", 0.184, 0.6146, 0.3895], ["O", 0.2216, 0.7487, 0.5361], ["O", 0.2377, 0.4151, 0.7029], ["Hf", 0.0504, 0.3093, 0.5295], ["Hf", 0.7856, 0.51, 0.6562], ["Hf", 0.0759, 0.3787, 0.3941], ["O", 0.2053, 0.4003, 0.4565], ["O", 0.4841, 0.0656, 0.7132], ["O", 0.7634, 0.5533, 0.4769], ["O", 0.035, 0.4885, 0.5189], ["Hf", 0.4937, 0.9217, 0.662], ["O", 0.1544, 0.6681, 0.2888], ["O", 0.7615, 0.4151, 0.5774], ["O", 0.9462, 0.7914, 0.5264], ["O", 0.4394, 0.1881, 0.4008], ["O", 0.8688, 0.2744, 0.2627], ["O", 0.2738, 0.2194, 0.7621], ["O", 0.0873, 0.4632, 0.7711], ["O", 0.9909, 0.9849, 0.4166], ["Hf", 0.5299, 0.0636, 0.4157], ["O", 0.9982, 0.1924, 0.3518], ["O", 0.2742, 0.1987, 0.3144], ["O", 0.1313, 0.858, 0.3566], ["O", 0.6301, 0.2362, 0.48], ["O", 0.3732, 0.967, 0.478], ["O", 0.5203, 0.5215, 0.419], ["Hf", 0.6328, 0.5954, 0.3374], ["O", 0.4184, 0.7206, 0.4739], ["O", 0.753, 0.9824, 0.2287], ["O", 0.5293, 0.9505, 0.5663], ["O", 0.0445, 0.3743, 0.6137], ["O", 0.7295, 0.6498, 0.6418], ["Hf", 0.5853, 0.3855, 0.4504], ["O", 0.3401, 0.5799, 0.2478], ["O", 0.2941, 0.8644, 0.6317], ["Hf", 0.8097, 0.0574, 0.6298], ["O", 0.9261, 0.4316, 0.3788], ["O", 0.8368, 0.18, 0.5582], ["O", 0.0354, 0.6989, 0.447], ["O", 0.991, 0.6404, 0.6091], ["O", 0.1157, 0.1727, 0.5563], ["O", 0.4359, 0.3594, 0.508], ["O", 0.9187, 0.6428, 0.719], ["O", 0.4637, 0.1528, 0.5792], ["O", 0.1887, 0.7296, 0.7589], ["Hf", 0.003, 0.6414, 0.3509], ["Hf", 0.7674, 0.3313, 0.3204], ["O", 0.4469, 0.4288, 0.6221], ["Hf", 0.3397, 0.6893, 0.3267], ["O", 0.2646, 0.4787, 0.5546], ["Hf", 0.9545, 0.5433, 0.7833], ["H", 0.9234, 0.3441, 0.2349], ["H", 0.4814, 0.9422, 0.264], ["H", 0.3819, 0.6347, 0.2144], ["H", 0.1313, 0.6597, 0.2497], ["H", 0.9787, 0.0023, 0.8997], ["H", 0.8267, 0.1049, 0.7671], ["H", 0.5712, 0.1408, 0.8481], ["H", 0.577, 0.639, 0.744]]}, "definitions": "The barrier for holes is the channel's valence edge less the insulator's, and that for electrons is the insulator's conduction edge less the channel's. By our own rule, the glass's valence edge passes over one filled level for every 20 anions, which in oxides usually puts it 0.2 to 0.7 eV under the highest, and with nitrogen can put it further. Its conduction edge passes over up to as many empty levels that are spread over fewer than ten atoms.", "run_times": ["r²SCAN and HSE06 on the channel in our DFT code, 2 runs (3 to 12 atoms): 8 to 30 s each on 16 vCPUs (AMD EPYC, Intel Xeon).", "melt, quench and vibrations of the glass with PET-MAD, 6 runs (99 atoms): 1,401 to 1,451 s each on 4 vCPUs (AMD EPYC).", "r²SCAN relaxation of the glass in our DFT code, 6 runs (99 atoms): 182 to 562 s each on 16 vCPUs (AMD EPYC).", "levels of the glass in our DFT code, once with HSE06 and twice with dielectric-dependent PBE0, 6 runs (99 atoms): 435 to 839 s each on 16 vCPUs (AMD EPYC, Intel Xeon).", "melt and quench of the film with PET-MAD, 16 runs (123 atoms): 1,902 to 2,553 s each on 4 vCPUs (AMD EPYC).", "relaxation of the sheet on the film with PET-MAD and D3, 16 runs (159 atoms): 427 to 635 s each on 4 vCPUs (AMD EPYC).", "r²SCAN+rVV10 relaxation of the stack in our DFT code, 16 runs (159 atoms): 98 to 175 s each on 16 vCPUs (AMD EPYC, Intel Xeon)."]}